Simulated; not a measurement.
{"formula": "YCoCuSi2", "space_group": "I-4m2", "property": "optical response and colour of a metal", "method": {"name": "r²SCAN", "program": "dft", "known_error": "In our tests on 21 metals, its reflectance near 633 nm missed the measured one by 4 percentage points in the median, but by 19 to 28 in copper, TiN and AuAl₂, and in an earlier test by 38 in VN."}, "notes": ["The spectrum is that of independent particles, without local fields or spin–orbit coupling. The free electrons' damping isn't calculated, but taken as 0.1 eV. The transitions between bands are smeared by 0.1 eV, and their lifetimes, which would smooth peaks and dips, are left out.", "A reflectance is a flat surface's at normal incidence, and the colour is that of its mirror reflection in daylight. They and ε are means over polarisations. The film is free-standing and has that mean ε, and the sunlight is AM1.5G. The sphere is far smaller than the wavelength, and a value for a range is a mean over photon energy. The dip is the lowest clear local minimum from 390 to 750 nm, and its place is only rough.", "r²SCAN puts the filled d bands of Cu too high, so any transitions from them begin too low, in a true metal by some tenths of an eV. These are the figures of the magnetic order that is given, and can change much with that order. The plasma energy and colour can be far off if the moments are false.", "The lowest plasmon is taken as the first energy at which ε₁ rises through zero with an ε₂ under 2, or under 5 if that zero is sharp. The strongest peak of energy loss can lie far higher. Over 8 eV ε₁ often grazes zero, so the plasmon can be many eV wide, and another zero could have counted. Its energy hasn't been tested against measurement.", "The remaining notes are on the crystal's structure and ground state.", "r²SCAN puts the magnetic metals Cr, Fe and Co too low in energy beside many of their compounds, so one that has been made can seem unstable, most of all where that element is among its competing phases.", "r²SCAN can give a metal moments that are too large, or that the real one lacks, and can choose the wrong order."], "structure": {"cell": {"a": 3.926, "c": 9.879}, "sites": [["Y", "2a", 0, 0, 0], ["Co", "2c", 0, 0.5, 0.25], ["Cu", "2d", 0, 0.5, 0.75], ["Si", "4e", 0, 0, 0.3787]], "relaxed_in": "r²SCAN", "starting_structure": "a calculated one from the Alexandria database"}, "values": {"unscreened_plasma_energy_of_free_electrons_eV": 4.52, "least_unscreened_plasma_energy_over_polarisations_eV": 4.26, "polarisation_of_plasmon_and_onset": "along c", "lowest_plasmon_eV": 16.67, "interband_onset_eV": null, "reflectance_percent": {"450 nm": 45, "550 nm": 44, "633 nm": 55, "650 nm": 55}, "permittivity_at_633_nm": {"ε1": -2.5, "ε2": 18}, "dip_in_reflectance": {"wavelength_nm": 500, "reflectance_percent": 40}, "interband_ε2": {"0.5 eV": 31, "0.75 eV": 31, "1 eV": 25, "1.25 eV": 20, "1.5 eV": 18, "2 eV": 16, "3 eV": 12, "5 eV": 10}, "plasmonic_quality_−ε1/ε2_at_633_nm": 0.14, "colour_CIELAB": {"L*": 73, "a*": 8, "b*": 2, "C*": 8}, "sunlight_absorbed_by_an_opaque_piece_percent": 47, "daylight_through_a_10_nm_film_percent": 33, "width_of_hyperbolic_range_eV": 0.0, "absorption_of_a_small_sphere_in_water_um2_per_um3": {"400 to 700 nm": 16, "700 to 1350 nm": 6.7}, "mean_interband_ε2_from_800_to_2500_nm": 24}, "ground_state": {"method": "r²SCAN", "program": "dft", "energy_above_hull_meV_per_atom": 44, "magnetic_order": "ferromagnetic"}, "notes_on_the_results": {"notes": ["The free electrons' plasma energy is 4.52 eV (4.3 across c and 5.0 along c). The plasmon is given for light polarised along c, where the crystal conducts best. That polarisation's ε₁ first rises through zero at 1.48 eV, but with an ε₂ of 13 that is too damped to count as a plasmon. The lowest zero that is sharp, or has little loss, is the plasmon at 16.67 eV.", "Up to 8 eV, the mean ε₂ of the transitions between bands has a local peak of 31 at 0.6 eV. For light polarised along c, the ε₂ of the transitions between bands is already over 1 at 0.3 eV, the lowest energy that is looked at, so no onset is given. A clear window, in which it stays under 1 just above the plasmon, is looked for only where the plasmon lies under 5 eV.", "At 633 nm, by axis, ε is −4.0 + 19i across c and 0.53 + 16i along c. Depending on the polarisation, it reflects 57% across c and 49% along c, a contrast of 8 points.", "The absorption of a small sphere of it in water has no strong, clear peak between 0.5 and 5 eV, but rises to 44 μm² per μm³ by 5 eV. The sphere's plasmon needs ε₁ near −3.5 and a small ε₂.", "From 3.29 eV to 3.86 eV, ε₁ is negative for one polarisation and positive for another, and that is the widest of several such stretches. But to count as hyperbolic it has to be larger in size than ε₂ in both, and no such range is 0.05 eV wide. Within that stretch it comes nearest at 3.48 eV, where ε is 1.9 + 13i across c and −1.9 + 13i along c."]}, "run_times": {"this_property": ["r²SCAN single point with independent-particle optics (5 atoms, 2,304 k-points, 1,152-point k-mesh for the optics, 63 bands, k·p interpolation between the k-points, spin-polarised): 3.5 min on 4 vCPUs (Intel Xeon)."]}}